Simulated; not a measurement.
{"formula": "CaHf4S8", "space_group": "R-3m", "property": "surface energy and work function", "of": {"face": "(1 0 -1 1)", "terminations": ["2 S, with CaHf2 at 1.45 Å beneath it as cut", "2 S, with 2 Hf at 1.43 Å beneath it as cut"]}, "method": {"name": "r²SCAN on a slab", "program": "dft", "known_error": "In our r²SCAN tests, work functions were 0.2 eV too low on average and up to 0.7 (37 faces of 16 crystals), and five elements' mean surface energies within 21% of measurement; compounds' are untested."}, "notes": ["The surface stress is rough: in our test on one face of a metal, it went from 0.8 to 1.9 N/m with the mesh and the thickness.", "The cut parts a slightly buckled plane of atoms, and a face that ends in the whole plane can have very different values.", "The cut breaks 7.9 Hf–S (2.54 to 2.57 Å) and 4.0 Ca–S (2.79 Å) bonds per nm², for the two new faces together.", "The slab's two sides differ, so its energy and stress are their means, and any pair of numbers is in the order of the terminations.", "The slab is bare and stoichiometric. A learned potential (PET-OMat) chose its cut and starting positions, from which r²SCAN relaxed it, with its middle held. A reconstruction may have been missed, and no other thickness was tried.", "The values leave out spin–orbit coupling."], "caution": "Some of these results are doubtful; see the notes after them.", "structure": {"cell": {"a": 7.223, "c": 19.947}, "sites": [["Ca", "3a", 0, 0, 0], ["Hf", "3b", 0, 0, 0.5], ["Hf", "9d", 0.5, 0, 0.5], ["S", "6c", 0, 0, 0.2396], ["S", "18h", 0.1651, 0.8349, 0.5749]], "relaxed_in": "r²SCAN", "starting_structure": "a calculated one from the Alexandria database", "slab": {"atoms": 26, "thickness_A": 11.9, "surface_cell": {"a": 7.22, "b": 7.85, "gamma": 117.4}}}, "values": {"mean_surface_energy_J_per_m2": 0.74, "work_function_eV": [4.31, 5.18], "mean_tensile_surface_stress_averaged_over_directions_N_per_m": 1.2, "outer_atoms_move_out_from_slab_middle_A": [{"S": {"least": -0.1, "greatest": 0.07}}, {"S": 0.15}]}, "ground_state": {"method": "r²SCAN", "program": "dft", "energy_above_hull_meV_per_atom": 0, "magnetic_order": "none"}, "notes_on_the_results": {"notes": ["Relaxing moves S atoms by up to 1.7 Å, so the values are of a face that has rearranged, and may no longer end as it was cut."]}, "run_times": {"this_property": ["The learned potential PET-OMat, first guess at the structure, which DFT may not use (13 atoms): 7 s on 4 vCPUs (Intel Xeon).", "The learned potential PET-OMat, screening and relaxations of candidate slabs, 3 runs (at most 112 atoms): from 55 s (1 face) to 5.1 min (13 faces) on 16 vCPUs (Intel Xeon), summing to 7.0 min.", "r²SCAN relaxation in a fixed cell, 4 runs (cell with vacuum): from 27 s (26 atoms, 25 k-points, 6 steps) to 96 s (52 atoms, 15 k-points, 5 steps) on 16 vCPUs, summing to 3.2 min.", "r²SCAN single point, 8 runs: from 24 s (13 atoms, 640 k-points) to 2.1 min (52 atoms, 40 k-points, cell with vacuum) on 16 vCPUs, summing to 9.2 min.", "Together these used 5.2 vCPU-hours.", "These runs were for 4 cuts of its faces together."]}}